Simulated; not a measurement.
{"formula": "Gd2Ni2In", "space_group": "Cmmm", "property": "surface energy and work function", "of": {"face": "(0 0 1)", "termination": "half a plane of Gd, with Ni2In at 1.86 Å beneath it as cut"}, "method": {"name": "r²SCAN on a slab", "program": "dft", "known_error": "In our r²SCAN tests on four faces of Fe and Ni, work functions were 0.25 to 1.0 eV too low, and Fe's mean surface energy matched measurement; other magnets' are untested."}, "notes": ["The slab was started in the crystal's magnetic order, and no other was tried at the face.", "The surface stress is rough: in our test on one face of a metal, it went from 0.8 to 1.9 N/m with the mesh and the thickness.", "The moments are sizes, for each element's outermost atoms, however deep those lie. Each is within a sphere whose radius is about 0.4 of its atom's shortest bond, so a change in that bond at the face changes the value by that alone.", "The cut leaves half of one plane on each side, and a face that ends in a whole plane can have very different values.", "The cut breaks 21.6 Gd–Ni (2.84 to 2.97 Å), 14.4 Gd–In (3.33 Å) and 7.2 Gd–Gd (3.73 Å) bonds per nm², for the two new faces together.", "The slab is bare and stoichiometric. A learned potential (PET-OMat, with Tb for Gd) chose its cut and starting positions, from which r²SCAN relaxed it. A reconstruction may have been missed, and no other thickness was tried.", "The remaining notes are on the crystal's structure and ground state.", "r²SCAN can choose the wrong magnetic order in a metal."], "caution": "The crystal's structure or ground state is in some doubt; see the notes after the results.", "values": {"surface_energy_J_per_m2": 1.47, "work_function_eV": 3.06, "tensile_surface_stress_averaged_over_directions_N_per_m": 1.0, "outer_atoms_move_out_from_slab_middle_A": {"Gd": -0.21}, "moment_within_spheres_of_topmost_atoms_μB": {"Gd": 7.09}, "their_moment_within_spheres_in_the_crystal_μB": {"Gd": 7.09}}, "structure": {"cell": {"a": 3.902, "b": 14.232, "c": 3.727}, "sites": [["Gd", "4i", 0, 0.1375, 0], ["Ni", "4j", 0, 0.3004, 0.5], ["In", "2c", 0.5, 0, 0.5]], "relaxed_in": "r²SCAN", "starting_structure": "a calculated one from the Materials Project", "slab": {"atoms": 30, "thickness_A": 11.2, "surface_cell": {"a": 3.9, "b": 14.23, "gamma": 90.0}}}, "ground_state": {"method": "r²SCAN", "program": "dft", "energy_above_hull_meV_per_atom": 0, "magnetic_order": "antiferromagnetic"}, "notes_on_the_results": {"notes": ["Another cut of this face gives 1.42 J/m², as the mean of its two sides.", "The remaining notes are on the crystal's structure and ground state.", "Learned potentials relaxed some other structures of this formula and put them higher, and DFT didn't calculate them, so one may still be lower."]}, "run_times": {"this_property": ["The learned potential PET-OMat, first guess at the structure, which DFT may not use (10 atoms): 10 s on 4 vCPUs (AMD EPYC).", "The learned potential PET-OMat, screening and relaxations of candidate slabs, 3 runs (at most 96 atoms): from 38 s (1 face) to 1.7 min (12 faces) on 16 vCPUs, summing to 3.2 min.", "r²SCAN relaxation in a fixed cell (20 atoms, 50 k-points, spin-polarised, cell with vacuum, 5 steps): 6.4 min on 4 vCPUs (Intel Xeon 6975P-C).", "r²SCAN relaxation in a fixed cell, 5 runs (spin-polarised, cell with vacuum, 5 steps): from 68 s (40 atoms, 30 k-points) to 11 min (60 atoms, 15 k-points) on 16 vCPUs, summing to 24 min.", "r²SCAN single point, 9 runs (spin-polarised): from 72 s (20 atoms, 112 k-points, cell with vacuum) to 11 min (60 atoms, 32 k-points, cell with vacuum) on 16 vCPUs, summing to 36 min.", "r²SCAN single point, 2 runs (spin-polarised): 9 s (40 atoms, 56 k-points, cell with vacuum) and 11 s (20 atoms, 560 k-points) on one H100 GPU.", "Together these used 17 vCPU-hours and 20 s of an H100.", "These runs were for 6 cuts of its faces together."]}}